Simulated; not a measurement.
{"formula": "VNiRuGa", "space_group": "I-4m2", "property": "orbital make-up of the electronic states", "method": {"name": "r²SCAN, with Löwdin's projections of the states", "program": "our DFT code", "known_error": "In our tests on 61 crystals, our DFT code and VASP agreed within 0.05 eV on a centre and 1 point on a share nine times in ten, but another choice of orbitals often changes a share by 10 to 60% of itself, and typically moves a centre by 0.1 eV, or by 0.3 for an early metal's d and 0.7 for a metal's p."}, "notes": ["Our DFT code projects the states on free atoms' orbitals, made orthogonal by Löwdin's method, and our own script averages over energy, so counts and shares are approximate.", "A shell's centre is the mean energy of the middle 80% of its filled states, over all its element's atoms, and its marks are the means around their 10% and 90% points. Its count includes its share of the bonds, so a formally empty shell has one too.", "Energies are from the Fermi level, and states are counted down to −12 eV, or −17 for V 3d, Ga 4s and Ga 4p. A shell may have gaps between its marks, so its centre is a mean and needn't be a level. Weight in a distant band can pull a mark far out, and the centre too.", "Densities of states are of both spins, and are converged to about 5%, except beside narrow peaks and in dips. Those at the Fermi level are averaged over about 0.1 eV, so beside a steep edge they take in its tail.", "The rest of the states lies in shells that aren't named, such as most elements' outer s, or in no orbital, as between the atoms. Most metals' empty p shells aren't projected on, so their neighbours' counts and shares take in part of that weight."], "structure": {"cell": {"a": 3.832, "c": 6.902}, "sites": [["V", "2a", 0, 0, 0], ["Ni", "2c", 0, 0.5, 0.25], ["Ru", "2d", 0, 0.5, 0.75], ["Ga", "2b", 0, 0, 0.5]], "relaxed_in": "r²SCAN", "starting_structure": "a calculated one from the Alexandria database"}, "values": {"filled_shells": {"V 3d": {"electrons_per_atom": 3.8, "centre_eV": -2.44, "lower_mark_eV": -4.8, "upper_mark_eV": -0.5}, "Ni 3d": {"electrons_per_atom": 8.8, "centre_eV": -2.35, "lower_mark_eV": -3.9, "upper_mark_eV": -1.1}, "Ru 4d": {"electrons_per_atom": 7.4, "centre_eV": -2.93, "lower_mark_eV": -5.1, "upper_mark_eV": -1.1}, "Ga 4s": {"electrons_per_atom": 1.2, "centre_eV": -7.85, "lower_mark_eV": -9.4, "upper_mark_eV": -3.1}, "Ga 4p": {"electrons_per_atom": 2.5, "centre_eV": -3.96, "lower_mark_eV": -6.2, "upper_mark_eV": -1.1}}, "states_at_the_fermi_level_per_eV_per_atom": 0.36, "mean_states_per_eV_per_atom_in_ranges_from_the_fermi_level": {"−1.5 to 0 eV": 0.8, "−0.3 to 0 eV": 0.52, "0 to 0.3 eV": 0.82, "0 to 1.5 eV": 1.03}, "shares_at_the_fermi_level_percent": {"V 3d": 48, "Ni 3d": 29, "Ru 4d": 12, "Ga 4p": 7, "the rest": 4}, "states_at_the_fermi_level_per_eV_per_atom_of_its_element": {"V 3d": 0.69, "Ni 3d": 0.41, "Ru 4d": 0.16, "Ga 4s": 0.003, "Ga 4p": 0.1}}, "ground_state": {"method": "r²SCAN", "program": "our DFT code", "energy_above_hull_meV_per_atom": 59, "magnetic_order": "none"}, "notes_on_the_results": {"notes": ["Within 1.5 eV of the Fermi level the density of states, per eV and atom and averaged over about 0.1 eV, is highest (1.78) at −1.40 eV. Within 1.5 eV of the Fermi level it is lowest (0.36) at the Fermi level."]}, "run_times": {"this_property": ["Our DFT code, r²SCAN single point with density of states (4 atoms, 11×11×11 k-mesh, 20×20×20 k-mesh for the density of states): 46 s on 4 vCPUs (AMD EPYC)."]}}